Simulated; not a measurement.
{"formula": "In2Se3", "space_group": "C2/m", "property": "orbital make-up of the electronic states", "method": {"name": "r²SCAN+rVV10, with Löwdin's projections of the states", "program": "our DFT code", "known_error": "In our tests on 61 crystals, our DFT code and VASP agreed within 0.05 eV on a centre and 1 point on a share nine times in ten, but another choice of orbitals often changes a share by 10 to 60% of itself, and typically moves a centre by 0.1 eV, or by 0.3 for an early metal's d and 0.7 for a metal's p."}, "notes": ["Our DFT code projects the states on free atoms' orbitals, made orthogonal by Löwdin's method, and our own script averages over energy, so counts and shares are approximate.", "A shell's centre is the mean energy of the middle 80% of its filled states, over all its element's atoms, and its marks are the means around their 10% and 90% points. Its count includes its share of the bonds, so a formally empty shell has one too.", "Energies are from the valence-band top, and states are counted down to −17 eV. A shell may have gaps between its marks, so its centre is a mean and needn't be a level. Weight in a distant band can pull a mark far out, and the centre too.", "The shares of the highest filled and the lowest empty state are means over any states that are degenerate with them. Those within 0.3 eV can differ, since a flatter band nearby can outweigh that state.", "The rest of the states lies in shells that aren't named, such as most elements' outer s, or in no orbital, as between the atoms.", "These states are calculated without spin–orbit coupling, which would split In 5p and Se 4p."], "caution": "The crystal's structure or ground state is in some doubt; see the notes after the results.", "values": {"filled_shells": {"In 5s": {"electrons_per_atom": 1.0, "centre_eV": -6.18, "lower_mark_eV": -12.1, "upper_mark_eV": -3.7}, "In 5p": {"electrons_per_atom": 1.6, "centre_eV": null, "lower_mark_eV": null, "upper_mark_eV": -1.6}, "Se 4p": {"electrons_per_atom": 4.5, "centre_eV": -2.63, "lower_mark_eV": -5.5, "upper_mark_eV": -0.8}}, "shares_within_0.3_eV_of_the_valence_band_top_percent": {"Se 4p": 93, "In 5p": 4, "In 5s": 1, "the rest": 3}, "shares_within_0.3_eV_of_the_conduction_band_bottom_percent": {"Se 4p": 43, "In 5s": 40, "In 5p": 4, "the rest": 13}, "shares_of_the_highest_filled_state_percent": {"Se 4p": 96, "In 5p": 2, "the rest": 2}, "shares_of_the_lowest_empty_state_percent": {"In 5s": 45, "Se 4p": 39, "In 5p": 2, "the rest": 14}}, "structure": {"cell": {"a": 13.547, "b": 3.975, "c": 10.631, "beta": 93.9}, "sites": [["In", "4i", 0.0727, 0, 0.311], ["In", "4i", 0.3386, 0, 0.1126], ["Se", "4i", 0.1208, 0, 0.7263], ["Se", "4i", 0.1413, 0, 0.0725], ["Se", "4i", 0.355, 0, 0.571]], "relaxed_in": "r²SCAN+rVV10", "starting_structure": "a calculated one from the Alexandria database"}, "ground_state": {"method": "r²SCAN+rVV10", "program": "our DFT code", "energy_above_hull_meV_per_atom": 85, "magnetic_order": "none"}, "notes_on_the_results": {"notes": ["Part of In 5p lies far down, among the s bands, which pull its lower mark down to −13.3 eV, and can pull its centre too, which comes out at −5.47 eV, so neither is given as a value.", "The remaining notes are on the crystal's structure and ground state.", "The crystal lies 85 meV per atom above another structure of this formula, one built by analogy with a form of In₂S₃, in space group I4_1/amd.", "Another structure of this formula, a measured one (COD 2106380) in space group P6_1, lies 81 meV per atom below the crystal.", "In r²SCAN+rVV10, a gap as narrow as this crystal's is often half the real one, or less."]}, "run_times": {"this_property": ["Our DFT code, r²SCAN+rVV10 single point with density of states (10 atoms, 192 k-points, 1,350-point k-mesh for the density of states): 32 s on 16 vCPUs (AMD EPYC)."]}}